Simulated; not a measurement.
{"formula": "Mn7SiO12", "space_group": "I4_1/acd", "property": "magnetocrystalline anisotropy and orbital moments", "method": {"name": "r²SCAN with spin–orbit coupling, in the projected form, by second variation, without the spins' canting", "program": "dft", "known_error": "Our tests hardly cover such a crystal, and so don't give its error. r²SCAN has no unique form for spins that can tilt. On 60 random magnets with small cells, in the DFT code but with older PAW data and coarser k-meshes, the spin–orbit part in its multicollinear form, which we trust less, differed from the projected form's by a median of 21%, and had the other sign for 6."}, "notes": ["The anisotropy is for 0 K, and includes the dipolar energy. We haven't tested the orbital moments against measurements.", "An element's sites are numbered as they come in the structure.", "The remaining notes are on the crystal's structure and ground state.", "In our tests on oxides of divalent Mn or Ni, the gap in r²SCAN with a U was mostly too narrow, by up to 1.8 eV.", "r²SCAN+U can choose the wrong magnetic order, or give one to a crystal that really has none."], "caution": "Some of these results are doubtful; see the notes after them.", "values": {"anisotropy_constant_MJ_per_m3": -0.35, "anisotropy_energy_meV_per_magnetic_atom": -0.065, "easy_plane_at_right_angles_to": "c", "direction_is_clear_of_the_known_error": null, "field_that_turns_it_out_of_the_plane_T": 0.54, "spin_magnetisation_T": 1.61, "orbital_moments_μB": {"spins along c": {"Mn1": -0.001, "Mn2": -0.007, "Mn3": -0.009, "Mn4": -0.004, "O2": 0.002}, "spins along a": {"Mn1": -0.002, "Mn2": -0.009, "Mn3": -0.007, "Mn4": -0.01, "O2": 0.002}}}, "structure": {"origin_choice": 2, "cell": {"a": 9.469, "c": 18.76}, "sites": [["Mn", "8b", 0, 0.25, 0.125], ["Mn", "16c", 0, 0, 0], ["Mn", "16e", 0.0344, 0, 0.25], ["Mn", "16f", 0.2326, 0.4826, 0.125], ["Si", "8a", 0, 0.25, 0.375], ["O", "32g", 0.0791, 0.1351, 0.9249], ["O", "32g", 0.1049, 0.1022, 0.6953], ["O", "32g", 0.144, 0.0738, 0.057]], "relaxed_in": "r²SCAN+U (U = 1.7 eV on Mn)", "starting_structure": "a measured one from the Crystallography Open Database"}, "ground_state": {"method": "r²SCAN+U", "program": "dft", "energy_above_hull_meV_per_atom": 0, "magnetic_order": "ferromagnetic"}, "notes_on_the_results": {"notes": ["These values may be far off, even in sign, since it is an insulator whose Mn has 4 of one spin's d orbitals, and none of the other's, over 80% full.", "Spin–orbit coupling is added to the collinear state by second variation. In r²SCAN the spin moments within atomic spheres are Mn1 4.15, Mn2 3.29, Mn3 3.41, Mn4 3.39, O1 0.10, O2 0.05 μB. This calculation leaves out the U, so its moments and gap differ from the ground state's. Without spin–orbit coupling, and on a rough k-mesh, the gap is about 0.4 eV.", "The spins come out lying in the plane at right angles to c. Along c they cost 0.065 meV per magnetic atom more, so K = −0.348 MJ/m³. In our tests on insulators semilocal functionals have missed by as much as this K, so which direction is easiest is in some doubt.", "In meV per magnetic atom, the energy along a less that along c is made of −0.065 from spin–orbit coupling in second variation and +0.000 from the dipolar fields between the atoms (without a sample's shape). Half the change in each element's spin–orbit energy is Mn −0.067, Si +0.000, O +0.002. That splits what two elements cause together equally between them, and would add up to the first part if second order were exact.", "Orbital moments are means over a site's atoms, projected on orthogonalised (Löwdin) atomic orbitals, in second variation, and positive where parallel to the atom's spin.", "As a magnet it has no easy axis, and so no magnetic hardness.", "The dipolar part is summed over the spin density of the run without spin–orbit coupling. It leaves out each atom's field on itself, taking an atom to be all the points that lie nearest to it. With touching spheres as the atoms, it would be −0.002 meV per magnetic atom, in place of +0.000.", "In its projected form, r²SCAN sees the spin density only along the direction that is being tested, so a tilt of the spins away from that direction has no exchange field. Symmetry lets the spins cant when they lie along some of these directions. The projected form leaves out the energy of that canting, which can exceed the whole anisotropy, and reverse its sign. Second variation in the multicollinear form, which includes canting but can also give an ion a false anisotropy, above all one of spin ½, would make the whole energy along a less that along c −0.041 meV per magnetic atom, in place of −0.065.", "The finest k-mesh has 128 points, with a smearing of 0.05 eV. The directions are compared by their free energies at that smearing. The PAW data and the cutoff, of 594 eV, are the defaults of the DFT code."]}, "run_times": {"this_property": ["r²SCAN single point (80 atoms, 16 k-points, spin-polarised): 20 s on 16 vCPUs (Intel Xeon).", "NumPy and SciPy, dipolar sum over the spin density: 43 s on 16 vCPUs (Intel Xeon).", "r²SCAN single point with force-theorem magnetic anisotropy, continued from the converged state, 3 runs (80 atoms, 16 k-points, spin-polarised): from 89 s to 6.5 min (128-point k-mesh for the non-self-consistent bands) on 16 vCPUs (Intel Xeon), summing to 12 min.", "Together these used 3.4 vCPU-hours."]}}